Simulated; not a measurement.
{"formula": "NaDySe2", "space_group": "R-3m", "property": "lattice thermal conductivity", "of": {"temperature_K": 600}, "method": {"name": "the phonons' Boltzmann equation with three-phonon, four-phonon and isotope scattering, and wave-like tunnelling between branches, on forces from r²SCAN+rVV10", "program": "Our DFT code, phono3py 4.13 and FourPhonon 1.3, with our own scripts for the force constants", "known_error": "In our test of r²SCAN near 300 K on 7 crystals with such strongly damped phonons, it was typically a factor of 1.4 from the measured value, and mostly too low."}, "notes": ["The crystal is taken as perfectly ordered, and any mixing of its elements on one kind of site, as in a solid solution, would usually lower the conductivity, and greatly if their masses differ widely.", "The conductivity is a mean over directions, for the perfect lattice as it is at 0 K, whether or not that survives to this temperature.", "The force constants were fitted to the forces in 108 randomly displaced supercells, with Born charges found by perturbation theory in our DFT code with r²SCAN.", "The strongest bonds set the cubic forces' share, which says little of a loosely held atom.", "The carriers' medians are weighted by the heat that each mode carries, and that of the free path needn't be the product of the other two. These medians follow whichever modes still carry the heat, so more scattering can raise them.", "The carriers' speed along a direction is only its part that way, and the figures that name no direction are of the mean.", "Branches are counted from the lowest at each wavevector.", "The phonons' mesh has 3,249 wavevectors, and a listed mode's share of the heat is that of all its equivalent wavevectors together. The modes nearest Γ also stand for the longer waves that the mesh misses, so their shares, and those of the lowest frequencies, depend on the mesh. The four-phonon rates are sampled at random, so the lifetime and share of a mode that is scattered mostly that way can be far off.", "Tunnelling between branches is in the conductivity, and is left out of the shares of the heat and of the medians.", "The 4f levels of Dy, which scatter phonons and hold heat in a real crystal, are left out.", "Wavevectors q are in the reciprocal axes of the conventional cell.", "Our tests of these vibrations against measurement had no crystal with a partly filled 4f shell in the core.", "The remaining notes are on the crystal's structure and ground state.", "Dy is calculated as trivalent, with its 4f electrons held in the core, so their moment and levels are left out. Its PAW file is pslibrary's, regenerated with an added f projector that was set by agreement with VASP.", "The gap in r²SCAN+rVV10 is usually too narrow, but the 4f levels that are left out, above all Pr's and Tb's, can really lie inside a wide gap, and make the real one narrower still."], "caution": "Some of these results are doubtful; see the notes after them.", "structure": {"cell": {"a": 4.103, "c": 20.584}, "sites": [["Na", "3a", 0, 0, 0], ["Dy", "3b", 0, 0, 0.5], ["Se", "6c", 0, 0, 0.2442]], "relaxed_in": "r²SCAN+rVV10", "starting_structure": "a calculated one from the Materials Project"}, "values": {"conductivity_W_per_m_K": 1.8, "conductivity_by_axis_W_per_m_K": {"a": 2.2, "b": 2.2, "c": 0.84}, "isotopically_pure_conductivity_W_per_m_K": 1.8, "conductivity_in_100_nm_grains_W_per_m_K": 1.6, "conductivity_by_axis_within_one_100_nm_grain_W_per_m_K": {"a": 2.0, "b": 2.0, "c": 0.69}, "frequency_below_which_heat_is_carried_in_100_nm_grains_cm-1": {"50%": 68, "90%": 139}, "percent_of_heat_by_the_lowest_three_branches_in_100_nm_grains": 85, "lattice_thermal_diffusivity_mm2_per_s": 1.1, "isochoric_heat_capacity_MJ_per_m3_K": 1.64, "heat_carriers": {"median_free_path_nm": 9.0, "median_speed_km_per_s": 1.8, "median_lifetime_ps": 5.3, "percent_of_heat_capacity_that_carries_half_the_heat": 4.2}, "heat_carriers_along_the_best_direction": {"median_speed_km_per_s": 1.4, "median_lifetime_ps": 5.3, "percent_of_heat_capacity_that_carries_half_the_heat": 2.8}, "heat_carriers_along_the_worst_direction": {"median_speed_km_per_s": 1.2, "median_lifetime_ps": 5.8, "percent_of_heat_capacity_that_carries_half_the_heat": 0.73}, "frequency_below_which_heat_is_carried_cm-1": {"50%": 65, "90%": 134}, "percent_of_heat_by_frequency_cm-1": {"0 to 20": 8, "20 to 40": 17, "40 to 60": 20, "60 to 80": 24, "80 to 100": 17, "100 to 120": 2, "120 to 140": 4, "140 to 160": 4, "over 160": 4}, "percent_of_heat_by_branch": {"1": 18, "2": 33, "3": 36, "4": 2, "5": 2, "6": 2, "7 to 12": 8}, "modes_that_carry_the_most_heat": [{"branch": 3, "at": "q = (1/19, 0, 0)", "equivalent_wavevectors": 6, "frequency_cm-1": 21, "speed_km_per_s": 4.2, "lifetime_ps": 20, "percent_of_heat": 2.7}, {"branch": 2, "at": "q = (1/19, 0, 1/3)", "equivalent_wavevectors": 6, "frequency_cm-1": 16, "speed_km_per_s": 2.1, "lifetime_ps": 62, "percent_of_heat": 2.1}, {"branch": 2, "at": "q = (1/19, 0, 0)", "equivalent_wavevectors": 6, "frequency_cm-1": 13, "speed_km_per_s": 2.5, "lifetime_ps": 22, "percent_of_heat": 1.1}, {"branch": 3, "at": "q = (0, 0, 1/3)", "equivalent_wavevectors": 2, "frequency_cm-1": 18, "speed_km_per_s": 3.3, "lifetime_ps": 31, "percent_of_heat": 1.1}, {"branch": 1, "at": "q = (0, 1/19, 1/3)", "equivalent_wavevectors": 6, "frequency_cm-1": 16, "speed_km_per_s": 2.2, "lifetime_ps": 30, "percent_of_heat": 1.1}, {"branch": 1, "at": "q = (1/19, 0, 1/3)", "equivalent_wavevectors": 6, "frequency_cm-1": 15, "speed_km_per_s": 2.0, "lifetime_ps": 34, "percent_of_heat": 1.1}, {"branch": 2, "at": "q = (2/19, 0, 1/3)", "equivalent_wavevectors": 6, "frequency_cm-1": 25, "speed_km_per_s": 2.1, "lifetime_ps": 37, "percent_of_heat": 1.0}, {"branch": 3, "at": "q = (1/19, 1/19, 0)", "equivalent_wavevectors": 6, "frequency_cm-1": 36, "speed_km_per_s": 4.0, "lifetime_ps": 9.0, "percent_of_heat": 0.9}], "heat_capacity_weighted_anharmonic_linewidth_percent_of_frequency": 4.5, "that_linewidth_without_four_phonon_scattering_percent": 2.0, "cubic_forces_at_classical_thermal_displacements_percent_of_harmonic": 29, "four_phonon_percent_of_heat_carrying_phonons_scattering": 18, "tunnelling_percent_of_conductivity": 9}, "ground_state": {"method": "r²SCAN+rVV10", "program": "our DFT code", "energy_above_hull_meV_per_atom": 0, "magnetic_order_without_4f_moments": "none"}, "notes_on_the_results": {"notes": ["The conductivity would be 33% higher without four-phonon scattering, and 1% higher in the relaxation-time approximation.", "Our own correction for the longest sound waves, which phono3py's mesh samples poorly, gives 4% of the conductivity.", "The grains' walls are taken to scatter every phonon. The conductivity in grains includes 0.15 W/(m K) of tunnelling, which was calculated again with the walls' scattering added to the modes' widths. The values by axis within one grain include tunnelling.", "Tunnelling isn't calculated again for the mean values without four-phonon scattering and with one isotope of each element, but is held at 0.15 W/(m K).", "By the fitted force constants, the lowest optical mode at Γ is 112 cm⁻¹, moving the atoms mostly perpendicular to c, with 45% of its kinetic energy on Dy, 35% on Na and 20% on Se; and the lowest mode of the waves that double the cell, at q = (0, 0, 3/2), is 36 cm⁻¹, moving the atoms mostly perpendicular to c, with 60% of its kinetic energy on Dy and 40% on Se. Under 40 cm⁻¹ the fit can be off by tens of cm⁻¹, and can hide a weak instability. A mode can be low because its atoms are heavy, so these shares needn't show which atom is held most loosely.", "At 600 K its phonons are strongly damped. Heat then also shifts their frequencies, which is left out, and can change the value by a third or more.", "A separate calculation of its harmonic spectrum, by frozen waves, found no imaginary mode at its own wavevectors."]}, "run_times": {"this_property": ["Drawing of randomly displaced supercells: 1 s on 4 vCPUs (AMD EPYC).", "Our DFT code, r²SCAN+rVV10 single point, 54 runs: from 9 s (32 atoms, 2×2×2 k-mesh) to 26 s (32 atoms, 24 k-points) on 16 vCPUs (AMD EPYC), summing to 13 min.", "Our DFT code, r²SCAN+rVV10 single point, 58 runs: from 10 s (16 atoms, 2×2×2 k-mesh) to 34 s (24 atoms, 12 k-points) on 4 vCPUs (AMD EPYC), summing to 22 min.", "Our DFT code, r²SCAN DFPT permittivity and Born charges with their ground state (4 atoms, 108 k-points, 864-point k-mesh for the field's response in a reduced basis, 1,176-point k-mesh for the sum of the electric susceptibility): 3.4 min on 4 vCPUs (AMD EPYC).", "phono3py and FourPhonon, phonon Boltzmann transport with three-phonon scattering and randomly sampled four-phonon processes, after a fit of force constants to given forces (4 atoms, 3,249 three-phonon q-points): 2.2 min on 16 vCPUs (Intel Xeon).", "Together these used 5.7 vCPU-hours."]}}